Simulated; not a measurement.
{"formula": "Bi2CdF12", "space_group": "P-1", "property": "orbital make-up of the electronic states", "method": {"name": "r²SCAN+rVV10, with Löwdin's projections of the states", "program": "our DFT code", "known_error": "In our tests on 61 crystals, our DFT code and VASP agreed within 0.05 eV on a centre and 1 point on a share nine times in ten, but another choice of orbitals often changes a share by 10 to 60% of itself, and typically moves a centre by 0.1 eV, or by 0.3 for an early metal's d and 0.7 for a metal's p."}, "notes": ["Our DFT code projects the states on free atoms' orbitals, made orthogonal by Löwdin's method, and our own script averages over energy, so counts and shares are approximate.", "A shell's centre is the mean energy of the middle 80% of its filled states, over all its element's atoms, and its marks are the means around their 10% and 90% points. Its count includes its share of the bonds, so a formally empty shell has one too.", "What a shell has below the lowest energy that is counted, as in the 2s bands of N, O and F, is left out, so its count can be short.", "In our tests against measurement (in arXiv:1505.05245 and arXiv:2007.11150), r²SCAN put the d states of Zn and Cd 1.6 to 3.2 eV too high.", "Energies are from the valence-band top, and states are counted down to −12 eV, or −17 for Bi 6s and Cd 4d. A shell may have gaps between its marks, so its centre is a mean and needn't be a level. Weight in a distant band can pull a mark far out, and the centre too.", "The shares of the highest filled and the lowest empty state are means over any states that are degenerate with them. Those within 0.3 eV can differ, since a flatter band nearby can outweigh that state.", "The rest of the states lies in shells that aren't named, such as most elements' outer s, or in no orbital, as between the atoms. Most metals' empty p shells aren't projected on, so their neighbours' counts and shares take in part of that weight.", "These states are calculated without spin–orbit coupling, which would split Bi 6p.", "The remaining notes are on the crystal's structure and ground state.", "The gap of a halide in r²SCAN+rVV10 is typically 25 to 35% too narrow, by our tests."], "structure": {"cell": {"a": 5.048, "b": 5.656, "c": 8.751, "alpha": 104.65, "beta": 90.95, "gamma": 116.13}, "sites": [["Bi", "2i", 0.2263, 0.475, 0.7188], ["Cd", "1a", 0, 0, 0], ["F", "2i", 0.1873, 0.7361, 0.6181], ["F", "2i", 0.2032, 0.7582, 0.2856], ["F", "2i", 0.2184, 0.7298, 0.9328], ["F", "2i", 0.2933, 0.2643, 0.8625], ["F", "2i", 0.2987, 0.2447, 0.5323], ["F", "2i", 0.3238, 0.2801, 0.2184]], "relaxed_in": "r²SCAN+rVV10", "starting_structure": "a guess, made by putting other elements into another crystal's structure, and relaxing or resizing it with learned potentials"}, "values": {"filled_shells": {"Bi 6s": {"electrons_per_atom": 0.9, "centre_eV": -7.66, "lower_mark_eV": -7.7, "upper_mark_eV": -6.9}, "Bi 6p": {"electrons_per_atom": 0.8, "centre_eV": -2.96, "lower_mark_eV": -4.0, "upper_mark_eV": -1.5}, "Cd 4d": {"electrons_per_atom": 9.9, "centre_eV": -4.27, "lower_mark_eV": -5.0, "upper_mark_eV": -1.6}, "F 2p": {"electrons_per_atom": 5.6, "centre_eV": -1.22, "lower_mark_eV": -3.6, "upper_mark_eV": -0.2}}, "shares_within_0.3_eV_of_the_valence_band_top_percent": {"F 2p": 96, "Cd 4d": 3, "the rest": 1}, "shares_within_0.3_eV_of_the_conduction_band_bottom_percent": {"F 2p": 48, "Bi 6s": 36, "the rest": 16}, "shares_of_the_highest_filled_state_percent": {"F 2p": 94, "Cd 4d": 6}, "shares_of_the_lowest_empty_state_percent": {"F 2p": 45, "Bi 6s": 36, "the rest": 19}}, "ground_state": {"method": "r²SCAN+rVV10", "program": "our DFT code", "energy_above_hull_meV_per_atom": 0, "magnetic_order": "none"}, "run_times": {"this_property": ["Our DFT code, r²SCAN+rVV10 single point with density of states (15 atoms, 90 k-points, 1,092-point k-mesh for the density of states): 91 s on 16 vCPUs (Intel Xeon)."]}}